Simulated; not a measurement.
{"formula": "Zr3AuC2", "space_group": "P6_3/mmc", "property": "magnetic moments under pressure", "method": {"name": "r²SCAN, from cells of slightly less and more volume with the shape and atoms relaxed, at 0 K", "program": "dft", "known_error": "In our tests of r²SCAN on three strongly magnetic metals, the net moment's fall with pressure was within 12% of the measured one in two of them, but three times too small in YFe₂, and in 29 crystals whose d ln m/d ln V was 1 or more, another meta-GGA found no magnetic order in half, and typically differed by a factor of two in the rest."}, "notes": ["The values leave out spin–orbit coupling."], "caution": "The crystal's structure or ground state is in some doubt; see the notes after the results.", "structure": {"cell": {"a": 3.357, "c": 19.318}, "sites": [["Zr", "2a", 0, 0, 0], ["Zr", "4f", "1/3", "2/3", 0.135], ["Au", "2b", 0, 0, 0.25], ["C", "4f", "1/3", "2/3", 0.5729]], "relaxed_in": "r²SCAN", "starting_structure": "a calculated one from the Open Quantum Materials Database"}, "values": {"log_moment_slope_with_log_volume": 4.81, "hydrostatic_bulk_modulus_GPa": 168}, "ground_state": {"method": "r²SCAN", "program": "dft", "energy_above_hull_meV_per_atom": 19, "magnetic_order": "ferromagnetic", "kind_of_order_is_decided_in_this_method": false}, "notes_on_the_results": {"notes": ["With 2% less and more volume (steps of 0.02 in ln V), and the shape and atoms relaxed, in the same magnetic order, the pressure changes by +3.52 and −3.20 GPa, which is a bulk modulus of 168 GPa. Each 1% of volume changes a by 0.31% and c by 0.39%.", "The integral of the spin density's size, which is 0.10 μB per atom, changes by −11.25% when squeezed and by +8.00% when stretched, so d ln m/d ln V is 4.81. The net moment changes by −0.068 and +0.049 μB per formula unit.", "The remaining notes are on the crystal's structure and ground state.", "The magnetic order is undecided, since the lowest states are too close to rank with confidence. DFT often gives a metal weak moments that the real one lacks, so this one's may not be real."]}, "run_times": {"this_property": ["r²SCAN relaxation in a fixed cell, 7 runs (12 atoms, 675 k-points, spin-polarised): from 18 s (2 steps) to 29 s (3 steps) on 16 vCPUs (AMD EPYC), summing to 2.7 min."]}}